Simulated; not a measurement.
{"formula": "Ca3Cu11", "space_group": "Immm", "property": "relaxed structure and formation energy", "method": {"name": "r²SCAN", "program": "dft", "known_error": "On alloys and other crystals with few anions or none in our tests, it missed measured formation enthalpies by 0.05 eV per atom and volumes by 1.5% on average. Its competing phases and elements may have used any of our builds. Put on one zero, their energies agreed within 0.13 meV per atom in nine of ten, but about one magnetic run in fifty ended in another state."}, "notes": ["The hull is built from a list of measured and predicted phases of these elements, in the same method. Most of those were relaxed by a learned potential and then loosely by DFT, which in a few left the potential's cell as it was.", "In our tests the cohesive energies of 22 transition metals missed by 0.4 eV per atom on average, and a compound carries its elements' errors in proportion.", "The states at the Fermi level are averaged over about 0.1 eV.", "A label such as Ca1 counts that element's sites, in the structure's order.", "The formation energy is relative to fcc Ca and fcc Cu.", "Our list of phases has no other structure of this formula, so none was compared."], "caution": "Some of these results are doubtful; see the notes after them.", "values": {"formation_energy_eV_per_atom": -0.053, "energy_above_hull_meV_per_atom": 61, "cohesive_energy_eV_per_atom": 3.56, "band_gap_eV": 0.0, "states_at_fermi_level_per_eV_per_atom": 0.36, "unenhanced_sommerfeld_coefficient_mJ_per_K2_per_mol_of_atoms": 0.84, "density_g_per_cm3": 5.91, "volume_Å3_per_atom": 16.44, "magnetic_order": "none", "dimensions_of_bonding": 3, "is_polar": false, "nearest_neighbours_Å": {"Cu–Cu": 2.42, "Ca–Cu": 2.87}, "neighbours": {"Ca1": "16 Cu (4 at 2.90, 4 at 3.37 and 8 at 3.59 Å) and 2 Ca at 3.72 Å", "Ca2": "14 Cu at 2.87 to 3.11 Å and 1 Ca at 3.72 Å [2 more Cu at 3.55 Å]", "Cu1": "8 Cu (4 at 2.44 and 4 at 2.84 Å) and 4 Ca at 3.11 Å", "Cu2": "8 Cu (4 at 2.42, 2 at 2.51 and 2 at 2.84 Å) and 4 Ca (2 at 3.07 and 2 at 3.37 Å)", "Cu3": "7 Cu at 2.42 to 2.60 Å and 3 Ca (1 at 2.90 and 2 at 3.08 Å)", "Cu4": "6 Cu at 2.43 to 2.68 Å and 5 Ca (1 at 2.87, 2 at 3.04 and 2 at 3.59 Å) [1 more Cu at 3.58 Å]"}, "lowest_mixture_of_other_formulas": [{"formula": "CaCu5", "space_group": "P6/mmm", "share_of_atoms": 0.857, "formation_energy_eV_per_atom": -0.115, "structure_is_from": "the Materials Project"}, {"formula": "CaCu", "space_group": "P2_1/m", "share_of_atoms": 0.143, "formation_energy_eV_per_atom": -0.108, "structure_is_from": "the Materials Project"}], "energy_above_that_mixture_meV_per_atom": 61}, "structure": {"cell": {"a": 4.072, "b": 9.31, "c": 12.145}, "sites": [["Ca", "2a", 0, 0, 0], ["Ca", "4i", 0, 0, 0.3067], ["Cu", "2d", 0.5, 0, 0.5], ["Cu", "4h", 0, 0.2122, 0.5], ["Cu", "8l", 0, 0.2787, 0.107], ["Cu", "8l", 0, 0.3077, 0.3063]], "relaxed_in": "r²SCAN", "before_relaxation": {"source": "a calculated one from the Alexandria database", "space_group": "Immm", "cell": {"a": 4.166, "b": 8.915, "c": 12.299}, "sites": [["Ca", "2a", 0, 0, 0], ["Ca", "4i", 0, 0, 0.3061], ["Cu", "2d", 0.5, 0, 0.5], ["Cu", "4h", 0, 0.2042, 0.5], ["Cu", "8l", 0, 0.278, 0.118], ["Cu", "8l", 0, 0.3478, 0.322]]}}, "notes_on_the_results": {"notes": ["DFT reaches this structure both by itself and after a learned potential has taken the relaxation's first steps. No distortion of lower symmetry was looked for, except any that an order of spins or orbitals brings, so the crystal may be unstable against one.", "The crystal's relaxation moved far from the starting structure.", "No lower state came from starting with parallel spins."]}, "run_times": {"relaxation_and_ground_state": ["The learned potential PET-MAD, first guess at the structure, which DFT may not use (14 atoms): 17 s on 4 vCPUs (AMD EPYC).", "r²SCAN single point, 5 runs (14 atoms): from 10 s (40 k-points, spin-polarised) to 17 s (135 k-points, spin-polarised, light settings) on 4 vCPUs (AMD EPYC), summing to 66 s.", "r²SCAN single point (14 atoms, 384 k-points): 14 s on 16 vCPUs (Intel Xeon).", "r²SCAN relaxation, 3 runs (14 atoms): from 20 s (81 k-points, 7 steps) to 24 s (384 k-points, 4 steps) on 16 vCPUs (Intel Xeon), summing to 65 s.", "r²SCAN single point with band energies (14 atoms, 288 k-points, bands at 204 k-points): 43 s on 16 vCPUs (Intel Xeon).", "Together these used 38 vCPU-minutes."]}}